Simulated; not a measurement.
{"formula": "V3O(PO4)3", "space_group": "P2_1/m", "property": "magnetic ground state among collinear orders", "method": {"name": "r²SCAN+U (U = 1 eV on V)", "program": "dft", "known_error": "On oxides and halides with a U in our tests, it told rightly whether a magnet has a net moment or is an antiferromagnet in 158 of 184, missed measured ordered moments by 0.3 μB on average, and gave an order to 10 of 11 that really have none. Its competing phases and elements may have used any of our builds. Put on one zero, their energies agreed within 0.13 meV per atom in nine of ten, but about one magnetic run in fifty ended in another state."}, "notes": ["The moments are spins alone, and a site's is that within a sphere whose radius is about 0.4 of its atom's shortest bond.", "A label such as V1 counts that element's sites, in the structure's order.", "In our tests on oxides, the gap in r²SCAN with a U missed measured ones by 0.5 eV on average, and was about as often too wide as too narrow."], "caution": "Some of these results are doubtful; see the notes after them.", "structure": {"cell": {"a": 7.542, "b": 6.31, "c": 10.158, "beta": 98.84}, "sites": [["V", "2a", 0, 0, 0], ["V", "2e", 0.2112, 0.25, 0.5529], ["V", "2e", 0.6419, 0.25, 0.8143], ["P", "2e", 0.267, 0.25, 0.2282], ["P", "2e", 0.2979, 0.25, 0.8727], ["P", "2e", 0.7872, 0.25, 0.5236], ["O", "2e", 0.0881, 0.25, 0.1302], ["O", "2e", 0.2202, 0.25, 0.3739], ["O", "2e", 0.3414, 0.25, 0.7267], ["O", "2e", 0.496, 0.25, 0.9454], ["O", "2e", 0.6696, 0.25, 0.6314], ["O", "2e", 0.864, 0.25, 0.9083], ["O", "2e", 0.9896, 0.25, 0.5926], ["O", "4f", 0.1976, 0.0507, 0.9], ["O", "4f", 0.2459, 0.552, 0.5614], ["O", "4f", 0.3733, 0.0536, 0.2069]], "relaxed_in": "r²SCAN+U (U = 1 eV on V)", "starting_structure": "a calculated one from the Materials Project"}, "values": {"magnetic_order": "ferromagnetic", "kind_of_order_is_decided_in_this_method": false, "net_moment_μB_per_formula_unit": 4.0, "magnetisation_T": 0.2, "site_moments_μB": {"V1": 1.53, "V2": 0.79, "V3": 0.82, "O4": -0.03, "O6": -0.05}, "list_of_orders": [{"order": "parallel spins", "energy_meV_per_magnetic_atom": 0}, {"order": "spins opposed in none of the V1–V1 pairs at 3.16 Å, all of the V2–V3 pairs at 3.87 Å, none of the V2–V2 pairs at 4.50 Å and none of the V2–V3 pairs at 5.13 Å", "energy_meV_per_magnetic_atom": 0.4}, {"order": "spins opposed in none of the V1–V1 pairs at 3.16 Å, all of the V2–V3 pairs at 3.87 Å, all of the V2–V2 pairs at 4.50 Å and none of the V2–V3 pairs at 5.13 Å", "energy_meV_per_magnetic_atom": 1.3}, {"order": "spins opposed in all of the V1–V1 pairs at 3.16 Å, all of the V2–V3 pairs at 3.87 Å, none of the V2–V2 pairs at 4.50 Å and none of the V2–V3 pairs at 5.13 Å", "energy_meV_per_magnetic_atom": 6.9}]}, "ground_state": {"method": "r²SCAN+U", "program": "dft", "energy_above_hull_meV_per_atom": 48}, "notes_on_the_results": {"notes": ["By their coarse meshes of k-points, the list's energies can be several meV off.", "The magnetic order is undecided, since the lowest states are too close to rank with confidence. One of them has opposed spins and no net moment, and the values are for another.", "This is the lowest state found from 37 collinear starts. The list's distances and energies, per V, are from rougher runs with fewer k-points, on the structure relaxed from parallel spins. With the full k-points, and relaxed only where that promised a gain, the best other state lies 0.4 meV per V higher. The list leaves out further states, from +1.9 up.", "The electrons with a U may settle in several states, and this is the lowest that a search found in this cell."]}}